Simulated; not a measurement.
{"formula": "PdF2", "space_group": "P2_1/c", "property": "magnetic ground state among collinear orders", "method": {"name": "r²SCAN+rVV10", "program": "dft", "known_error": "On insulators without a U in our tests, it told rightly whether a magnet has a net moment or is an antiferromagnet in 124 of 135, missed measured ordered moments by 0.4 μB on average, and gave an order to 9 of 22 that really have none. Its competing phases and elements may have used any of our builds. Put on one zero, their energies agreed within 0.13 meV per atom in nine of ten, but about one magnetic run in fifty ended in another state."}, "caution": "Some of these results are doubtful; see the notes after them.", "values": {"magnetic_order": "none", "kind_of_order_is_decided_in_this_method": true, "net_moment_μB_per_formula_unit": 0.0}, "structure": {"cell": {"a": 4.105, "b": 4.184, "c": 5.414, "beta": 115.95}, "sites": [["Pd", "2a", 0, 0, 0], ["F", "4e", 0.2444, 0.1664, 0.7803]], "relaxed_in": "r²SCAN+rVV10", "starting_structure": "a calculated one from the Alexandria database"}, "ground_state": {"method": "r²SCAN+rVV10", "program": "dft", "energy_above_hull_meV_per_atom": 77}, "notes_on_the_results": {"notes": ["The crystal lies 77 meV per atom above another structure of this formula, a measured one (COD 1008246) in space group Pa-3.", "Another structure of this formula, a measured one (COD 2310524) in space group P4_2/mnm, lies 59 meV per atom below the crystal.", "No moments survive from a start with parallel spins.", "In our tests on compounds of Rh, Ir, Pd, Pt or Au with oxygen or a halogen, so narrow a gap in r²SCAN+rVV10 was typically 45 to 65% narrower than HSE06's, which may itself be too wide."]}}